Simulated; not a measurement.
{"formula": "HfVF6", "space_group": "C2/m", "property": "surface energy and band edges", "of": {"face": "(1 0 0)", "termination": "half a plane of F, with 2 F at 1.75 Å and HfV at 1.98 Å beneath it as cut"}, "method": {"name": "r²SCAN+U (U = 1 eV on V) on a slab, with HSE06 for the band edges that are marked so", "program": "dft", "known_error": "Magnets with a gap are untested, and on ten faces of other crystals ionisation energies were on average 0.8 eV too low in r²SCAN and 0.4 eV off in HSE06, and up to 1.7 and 1.1 too low. No slab in those tests had a U."}, "notes": ["The slab was started in the crystal's magnetic order, and no other was tried at the face.", "The band edges are the crystal's own, and leave out the face's states in the gap.", "The moments are sizes, for each element's outermost atoms, however deep those lie. Each is within a sphere whose radius is about 0.4 of its atom's shortest bond, so a change in that bond at the face changes the value by that alone.", "The cut leaves half of one plane on each side, and a face that ends in a whole plane can have very different values.", "The cut breaks 6.1 V–F (2.07 Å) bonds per nm², for the two new faces together.", "With a U, the d or f electrons at a face may have several states, and no other was sought.", "The slab is bare and stoichiometric. A learned potential (PET-OMat) chose its cut and starting positions, from which r²SCAN+U relaxed it, with its middle held. A reconstruction may have been missed.", "The values leave out spin–orbit coupling.", "The remaining notes are on the crystal's structure and ground state.", "In our tests on five chlorides and bromides, the gap in r²SCAN with a U was up to 1.5 eV too narrow. We have tested no fluoride, whose gap may be several eV too narrow.", "r²SCAN+U can choose the wrong magnetic order, or give one to a crystal that really has none."], "values": {"surface_energy_J_per_m2": 0.47, "ionisation_energy_eV": 5.32, "electron_affinity_eV": 2.2, "ionisation_energy_hse06_eV": 5.97, "electron_affinity_hse06_eV": 1.96, "gap_at_face_eV": 2.52, "empty_surface_states_below_conduction_bottom_eV": 0.6, "tensile_surface_stress_averaged_over_directions_N_per_m": 0.2, "outer_atoms_move_out_from_slab_middle_A": {"F": -0.01}, "moment_within_spheres_of_topmost_atoms_μB": {"V": 2.24}, "their_moment_within_spheres_in_the_crystal_μB": {"V": 2.28}}, "structure": {"cell": {"a": 9.853, "b": 5.761, "c": 5.687, "beta": 125.25}, "sites": [["Hf", "2a", 0, 0, 0], ["V", "2d", 0, 0.5, 0.5], ["F", "4i", 0.2454, 0, 0.1891], ["F", "8j", 0.0281, 0.2454, 0.2737]], "relaxed_in": "r²SCAN+U (U = 1 eV on V)", "starting_structure": "a calculated one from the Alexandria database", "slab": {"atoms": 80, "thickness_A": 20.1, "surface_cell": {"a": 8.09, "b": 8.09, "gamma": 89.3}}}, "ground_state": {"method": "r²SCAN+U", "program": "dft", "energy_above_hull_meV_per_atom": 0, "magnetic_order": "antiferromagnetic"}, "run_times": {"this_property": ["The learned potential PET-OMat, first guess at the structure, which DFT may not use (16 atoms): 12 s on 4 vCPUs (AMD EPYC).", "The learned potential PET-OMat, screening and relaxations of candidate slabs, 3 runs (at most 96 atoms): from 3.0 min (1 face) to 9.4 min (12 faces) on 16 vCPUs (AMD EPYC), summing to 17 min.", "r²SCAN+U relaxation in a fixed cell, 5 runs (spin-polarised, cell with vacuum): from 56 s (32 atoms, 9 k-points, 5 steps) to 2.2 min (80 atoms, 4 k-points, 6 steps) on 16 vCPUs (Intel Xeon), summing to 7.7 min.", "r²SCAN+U single point, 10 runs (spin-polarised): from 4 s (16 atoms, 54 k-points) to 2.6 min (48 atoms, 12 k-points, cell with vacuum) on 16 vCPUs, summing to 8.1 min.", "r²SCAN+U single point with band energies, 3 runs (spin-polarised): from 9 s (16 atoms, 36 k-points, bands at 1 k-point) to 2.5 min (80 atoms, 9 k-points, bands at 20 k-points, cell with vacuum) on 16 vCPUs, summing to 4.4 min.", "r²SCAN+U single point with band energies (16 atoms, 24 k-points, bands at 1 k-point, spin-polarised): 20 s on 4 vCPUs (Intel Xeon).", "HSE06 single point with band energies (16 atoms, 24 k-points, bands at 2 k-points, spin-polarised): 26 s on 16 vCPUs (Intel Xeon).", "HSE06 single point, 2 runs (spin-polarised, cell with vacuum): 3.2 min (32 atoms, 9 k-points) and 3.2 min (48 atoms, 4 k-points) on 16 vCPUs (Intel Xeon).", "Together these used 12 vCPU-hours.", "These runs were for 3 cuts of its faces together."]}}